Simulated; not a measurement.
{"formula": "AgPd(IO3)3", "space_group": "P-1", "property": "the band gap in LAK, TASK, mTASK or HLE17, semilocal stand-ins for a hybrid", "method": {"name": "a meta-GGA made for gaps, starting from the crystal as relaxed in r²SCAN", "program": "VASP 6.6.1", "settings": {"functional": "HLE17"}, "run_in": "HLE17", "in_general": "Each meta-GGA is self-consistent on the ground state's structure and magnetic order, without spin–orbit coupling. Against measured gaps, our mean signed errors for s–p semiconductors and for insulators over 4.5 eV were: TASK +0.1 and −0.5 eV, mTASK +0.4 and +0.5, LAK −0.2 and −2.4, HLE17 −0.3 and −1.7, and r²SCAN −0.6 and −2.5. All were low for oxides with empty d shells, and TASK averaged −0.7 in oxides and fluorides. VASP gives the levels, and our own scripts find the band edges. Any check in GPAW calls Libxc through a wrapper of our own for LAK and HLE17, and makes some of its PAW files afresh.", "caveats": ["HLE17's authors scaled its exchange and correlation empirically, partly to match semiconductors' measured band gaps, and this crystal may have been among those used."]}, "values": {"band_gap_in_HLE17_in_eV": 1.68, "excess_of_the_least_direct_gap_over_the_band_gap_in_HLE17_in_eV": 0.03}, "structure": {"cell": {"a": 7.385, "b": 8.078, "c": 8.519, "alpha": 63.18, "beta": 76.7, "gamma": 82.74}, "sites": [["Ag", "2i", 0.3085, 0.164, 0.1635], ["Pd", "1a", 0, 0, 0], ["Pd", "1b", 0, 0, 0.5], ["I", "2i", 0.2588, 0.6448, 0.7632], ["I", "2i", 0.2815, 0.2054, 0.5992], ["I", "2i", 0.3045, 0.7114, 0.2145], ["O", "2i", 0.0817, 0.2222, 0.7703], ["O", "2i", 0.107, 0.861, 0.7236], ["O", "2i", 0.137, 0.2272, 0.438], ["O", "2i", 0.2198, 0.56, 0.0018], ["O", "2i", 0.2724, 0.9329, 0.014], ["O", "2i", 0.3253, 0.4466, 0.5065], ["O", "2i", 0.3319, 0.828, 0.3469], ["O", "2i", 0.4512, 0.3282, 0.8649], ["O", "2i", 0.4781, 0.764, 0.6874]], "relaxed_in": "r²SCAN", "starting_structure": "a measured one from the Crystallography Open Database"}, "notes_on_the_results": {"notes": ["Band gap in HLE17, by VASP, on the structure that r²SCAN gave: 1.68 eV, indirect, from the zone-boundary point k = (0, 0.5, 0) to the zone-boundary point k = (0.5, 0, 0.5). The least direct gap is 1.72 eV, at the zone-boundary point k = (0.5, 0, 0.5). Here k is in the reciprocal axes of the conventional cell.", "Band gap in r²SCAN itself, by our DFT code in the ground state: 1.87 eV, indirect, from the zone-boundary point k = (0, 0.5, 0) to the zone-boundary point k = (0.5, 0, 0.5)."]}, "run_times": {"this_calculation": ["VASP, HLE17 ground state and band-edge search (28 atoms, 3×3×3 k-mesh): 41 min on 16 vCPUs (AMD EPYC)."]}}